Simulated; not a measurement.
{"formula": "TiP4O12", "space_group": "C2/c", "property": "electric field gradients and quadrupole couplings", "method": {"name": "r²SCAN", "program": "dft", "known_error": "In our tests on 74 crystals, 83 quadrupole couplings of various elements lay typically 10% from the measured ones, and within 25% four times in five, though small ones can be far off."}, "notes": ["The gradients are for atoms at rest. Vzz is the tensor's principal value of largest size. A coupling is the size of eQVzz/h, for the isotope's tabulated quadrupole moment Q (Stone, IAEA, INDC(NDS)-0833, 2021). A site's number counts its element's sites in the structure's order.", "The remaining notes are on the crystal's structure and ground state.", "The gap in r²SCAN is typically 20 to 30% too narrow, by our tests."], "caution": "Some of these results are doubtful; see the notes after them.", "values": {"sites": {"Ti": {"Vzz_1e21_V_per_m2": -2.9, "asymmetry": 0.65, "Vzz_axis": "at 56° to its shortest bond (to O)", "isotope": "49Ti", "quadrupole_coupling_size_MHz": 17.3, "highest_NQR_line_MHz": 3.54}, "P1": {"Vzz_1e21_V_per_m2": -8.45, "asymmetry": 0.51}, "P2": {"Vzz_1e21_V_per_m2": -4.47, "asymmetry": 0.97}, "O1": {"Vzz_1e21_V_per_m2": 6.23, "asymmetry": 0.13, "isotope": "17O", "quadrupole_coupling_size_MHz": 3.85, "highest_NQR_line_MHz": 1.15}, "O2": {"Vzz_1e21_V_per_m2": 9.51, "asymmetry": 0.33, "isotope": "17O", "quadrupole_coupling_size_MHz": 5.89, "highest_NQR_line_MHz": 1.73}, "O3": {"Vzz_1e21_V_per_m2": 13.6, "asymmetry": 0.3, "isotope": "17O", "quadrupole_coupling_size_MHz": 8.42, "highest_NQR_line_MHz": 2.48}, "O4": {"Vzz_1e21_V_per_m2": 10.1, "asymmetry": 0.1, "isotope": "17O", "quadrupole_coupling_size_MHz": 6.24, "highest_NQR_line_MHz": 1.87}, "O5": {"Vzz_1e21_V_per_m2": 10.0, "asymmetry": 0.25, "isotope": "17O", "quadrupole_coupling_size_MHz": 6.22, "highest_NQR_line_MHz": 1.84}, "O6": {"Vzz_1e21_V_per_m2": 14.1, "asymmetry": 0.29, "isotope": "17O", "quadrupole_coupling_size_MHz": 8.72, "highest_NQR_line_MHz": 2.57}}}, "structure": {"cell": {"a": 8.074, "b": 11.381, "c": 9.364, "beta": 94.24}, "sites": [["Ti", "4e", 0, 0.1165, 0.25], ["P", "8f", 0.046, 0.3277, 0.0349], ["P", "8f", 0.2428, 0.0318, 0.532], ["O", "8f", 0.0046, 0.2877, 0.6084], ["O", "8f", 0.103, 0.2404, 0.1518], ["O", "8f", 0.0976, 0.4066, 0.3963], ["O", "8f", 0.1374, -0.0018, 0.6507], ["O", "8f", 0.1612, 0.1071, 0.415], ["O", "8f", 0.1972, 0.4195, 0.0472]], "relaxed_in": "r²SCAN", "starting_structure": "a calculated one from the Materials Project"}, "ground_state": {"method": "r²SCAN", "program": "dft", "energy_above_hull_meV_per_atom": 39, "magnetic_order": "none"}, "notes_on_the_results": {"notes": ["Where the asymmetry is near 1, Vzz's sign and axis say little.", "The remaining notes are on the crystal's structure and ground state.", "Another structure of this formula, one from the Materials Project in space group Pbcn, lies 21 meV per atom below the crystal."]}, "run_times": {"this_property": ["r²SCAN single point with electric field gradients (34 atoms, 96 k-points): 13 s on 16 vCPUs (AMD EPYC)."]}}